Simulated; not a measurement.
{"formula": "ZnSO4", "space_group": "Pnma", "property": "Seebeck coefficient against doping and temperature", "of": {"carriers": "holes"}, "method": {"name": "Boltzmann equation at a constant relaxation time, on r²SCAN's bands with spin–orbit coupling", "program": "The DFT code and BoltzTraP2 26.3.1", "known_error": "In our only tests with gaps over 1 eV in r²SCAN, on three oxides and TiCoSb, whose gaps reach 2.2 eV, it fell short of all 14 measured coefficients, typically by a third. Our checks add no k-points between the lines that a note describes, so a value can occasionally be off by several times what they show, above all where many bands cross near an edge, as in a supercell."}, "notes": ["Each mass is that of one parabolic band with as many holes and the same conductivity or Seebeck coefficient.", "The values without an axis are for grains of all orientations side by side.", "While one sign of carrier conducts, the coefficient depends on how the relaxation time changes with energy, and not on its length. The second set of values has scattering in proportion to the density of states, which in doped crystals missed measurements by more, nearly always falling short, and sometimes had the wrong sign.", "Doping only moves the Fermi level in the static crystal's bands, which is crude at 10²¹ per cm³. Phonon drag and polarons are left out, and whether the crystal can be so doped or so heated isn't calculated.", "The remaining notes are on the crystal's structure and ground state.", "The gap in r²SCAN is typically 20 to 30% too narrow, by our tests."], "caution": "Some of these results are doubtful; see the notes after them.", "values": {"net_doping_per_cm3": [1e+18, 1e+19, 1e+20, 1e+21], "seebeck_coefficient_microvolt_per_K": {"300 K": [705, 507, 310, 126], "600 K": [775, 576, 378, 183], "900 K": [810, 612, 414, 216]}, "seebeck_coefficient_with_scattering_by_density_of_states_microvolt_per_K": {"300 K": [672, 473, 276, 99], "600 K": [746, 548, 350, 158], "900 K": [783, 584, 386, 189]}, "seebeck_coefficient_by_axis_microvolt_per_K": {"a": {"300 K": [799, 600, 398, 179], "600 K": [828, 629, 430, 225], "900 K": [853, 655, 456, 255]}, "b": {"300 K": [704, 506, 309, 127], "600 K": [776, 578, 380, 185], "900 K": [810, 611, 413, 215]}, "c": {"300 K": [690, 491, 294, 108], "600 K": [755, 556, 358, 163], "900 K": [790, 591, 393, 196]}}, "conductivity_over_relaxation_time_1e18_per_ohm_m_s": {"300 K": [0.013, 0.13, 1.2, 11], "600 K": [0.01, 0.1, 1.0, 9.7], "900 K": [0.0087, 0.087, 0.86, 8.1]}, "conductivity_over_relaxation_time_by_axis_1e18_per_ohm_m_s": {"a": {"300 K": [0.0039, 0.039, 0.41, 5.7], "600 K": [0.0057, 0.057, 0.58, 6.2], "900 K": [0.0059, 0.059, 0.59, 6.0]}, "b": {"300 K": [0.012, 0.12, 1.1, 10], "600 K": [0.0097, 0.097, 0.96, 9.1], "900 K": [0.0081, 0.081, 0.8, 7.6]}, "c": {"300 K": [0.022, 0.22, 2.2, 18], "600 K": [0.016, 0.16, 1.6, 14], "900 K": [0.012, 0.12, 1.2, 11]}}, "fermi_level_below_the_valence_band_top_eV": {"300 K": [-0.15, -0.09, -0.03, 0.05], "600 K": [-0.36, -0.24, -0.12, 0.02], "900 K": [-0.58, -0.4, -0.22, -0.03]}, "conductivity_mass_in_electron_masses": {"300 K": [2.2, 2.3, 2.3, 2.5], "600 K": [2.7, 2.7, 2.7, 2.9], "900 K": [3.2, 3.2, 3.3, 3.5]}, "seebeck_mass_in_electron_masses": {"300 K": [5.2, 5.2, 5.1, 4.8], "600 K": [4.4, 4.4, 4.4, 4.1], "900 K": [3.9, 3.9, 3.9, 3.7]}, "highest_power_factor_over_relaxation_time_1e10_W_per_m_K2_s": {"300 K": 19, "600 K": 33, "900 K": 38}, "doping_at_that_power_factor_per_cm3": {"300 K": 6e+20, "600 K": 1e+21, "900 K": 1e+21}, "seebeck_coefficient_at_that_power_factor_microvolt_per_K": {"300 K": 163, "600 K": 183, "900 K": 216}, "gap_of_these_bands_eV": 4.84}, "structure": {"cell": {"a": 8.615, "b": 6.678, "c": 4.763}, "sites": [["Zn", "4a", 0, 0, 0], ["S", "4c", 0.1785, 0.25, 0.4709], ["O", "4c", 0.1261, 0.25, 0.7676], ["O", "4c", 0.353, 0.25, 0.453], ["O", "8d", 0.125, 0.0663, 0.3331]], "relaxed_in": "r²SCAN", "starting_structure": "a measured one from the Crystallography Open Database"}, "ground_state": {"method": "r²SCAN", "program": "dft", "energy_above_hull_meV_per_atom": 0, "magnetic_order": "none"}, "notes_on_the_results": {"notes": ["The bands have a gap of 4.84 eV, against a gap of 4.84 eV without spin–orbit coupling.", "Within 0.3 eV of their top, the valence bands have maxima at the zone-boundary point k = (0, 0, 0.5) (one valley, shared by 2 bands) and at Γ (one valley, 0.03 eV lower). Here k is in the reciprocal axes of the conventional cell. Valleys with a barrier of under 15 meV between them count as one. Where two bands cross, the interpolation can make the crossing look like a valley.", "The sums count the calculated bands' states within 1.2 eV of the band edges, with BoltzTraP2's limit on the Fermi function's argument (fd._FD_XMAX) set to 60. For the second set, our script finds the mean squared velocity at each energy in bins of 0.005 meV, on up to eight randomly shifted k-meshes.", "BoltzTraP2 interpolated the bands from 453 k-points that symmetry leaves distinct, and misses further points near the edges by about 1 meV. The crystal's lattice planes lie up to 8.6 Å apart, so each k-point near a band edge was put on a line of 12 across the zone, at right angles to those planes. As a check, the sums were repeated with lines of half as many, and with a Fourier series that is smoother from one line to the next, each time with other random shifts. That changes the given tables of Seebeck coefficients and conductivities by 2% or less, with a coefficient's size taken as at least 86 μV/K and at most 500.", "The highest power factor is sought among the dopings of 10¹⁷ to 10²¹ per cm³ that give the coefficient the carriers' own sign, and leave the Fermi level within 0.5 eV of the gap. At 600 and 900 K it is still rising at one of those limits."]}, "run_times": {"this_property": ["r²SCAN+SOC single point with band energies, 5 runs (24 atoms, 36 k-points): from 23 s (bands at 36 k-points) to 2.0 min (bands at 143 k-points) on 16 vCPUs, summing to 5.6 min.", "BoltzTraP2, band interpolation and Boltzmann transport, 3 runs (24 atoms, 14 bands): from 27 s (453 irreducible k-points) to 30 s (298 irreducible k-points) on 4 vCPUs (AMD EPYC), summing to 85 s.", "BoltzTraP2, band interpolation and search for valleys (24 atoms, 14 bands, 173 irreducible k-points): 2 s on 4 vCPUs (Intel Xeon).", "Together these used 95 vCPU-minutes."]}}